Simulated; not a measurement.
{"formula": "CaLa4Ru2", "space_group": "P2_1/m", "property": "Mössbauer parameters", "of": {"nucleus": "99Ru"}, "method": {"name": "r²SCAN", "program": "dft", "known_error": "In our tests its isomer shifts missed 11 measured ones by 0.06 mm/s on average, of a range of 1.9."}, "notes": ["The parameters are for atoms at rest. Velocities are for the γ ray of 89.4 keV. The coupling is eQVzz, for the excited level's tabulated quadrupole moment Q of +231 mb (Stone, IAEA, INDC(NDS)-0833, 2021). A site's number counts its element's sites in the structure's order.", "The hyperfine field rests on the calculated magnetic order, leaves out its orbital and dipolar parts, which can be as large, and isn't given as a value. In our tests on two oxides, with parallel spins, it was 0.9 and 2.9 times the measured one.", "The isomer shift is against Ru metal, from the density at the nucleus by a straight line that is fitted to the measured shifts of 11 sites. Four of those are complex ions, which we calculated in salts of our own choice. We haven't compared this nucleus's calculated couplings with measured ones.", "The gradients are those of the magnetic state, whose order, uneven filling of the orbitals or slight distortion can give a site a gradient or an asymmetry that the structure's symmetry forbids."], "caution": "The crystal's structure or ground state is in some doubt; see the notes after the results.", "values": {"sites": {"Ru1": {"isomer_shift_mm_per_s": -0.02, "quadrupole_coupling_mm_per_s": -1.13, "Vzz_1e21_V_per_m2": -14.6, "asymmetry": 0.39, "Vzz_axis": "along b", "contact_hyperfine_field_T": null}, "Ru2": {"isomer_shift_mm_per_s": -0.03, "quadrupole_coupling_mm_per_s": -0.83, "Vzz_1e21_V_per_m2": -10.7, "asymmetry": 0.33, "Vzz_axis": "at 87° to its shortest bond (to La)", "contact_hyperfine_field_T": null}}, "mean_isomer_shift_mm_per_s": -0.03}, "structure": {"cell": {"a": 7.515, "b": 7.023, "c": 9.016, "beta": 110.54}, "sites": [["Ca", "2e", 0.2298, 0.25, 0.2091], ["La", "2e", -0.0066, 0.25, 0.7728], ["La", "2e", 0.6699, 0.25, -0.0059], ["La", "4f", 0.2851, -0.0005, 0.5838], ["Ru", "2e", 0.6469, 0.25, 0.7108], ["Ru", "2e", 0.9244, 0.25, 0.3678]], "relaxed_in": "r²SCAN", "starting_structure": "a calculated one from the Alexandria database"}, "ground_state": {"method": "r²SCAN", "program": "dft", "energy_above_hull_meV_per_atom": 78, "magnetic_order": "ferromagnetic", "kind_of_order_is_decided_in_this_method": false}, "notes_on_the_results": {"notes": ["At Ru1 the calculation gives a contact hyperfine field of +4.2 T, counted as positive along the crystal's net spin moment.", "At Ru2 the calculation gives a contact hyperfine field of +4.7 T, counted as positive along the crystal's net spin moment.", "By Löwdin's projections, Ru1's d orbitals hold 7.50 electrons, and dxy + dx²−y² − (dxz + dyz)/2 − dz² is −0.13, with z along the axis of Vzz; Ru2's d orbitals hold 7.52 electrons, and dxy + dx²−y² − (dxz + dyz)/2 − dz² is −0.06, with z along the axis of Vzz. These counts move charge from anions to cations, so they compare only between sites with like neighbours, and to about 0.03 electron. A positive imbalance makes Vzz more positive, but uneven p orbitals, which aren't counted, often outweigh it.", "The remaining notes are on the crystal's structure and ground state.", "The magnetic order is undecided, since a rougher run with opposed spins, which are slight within the atomic spheres, ended near or below parallel spins and wasn't followed up. DFT often gives a metal weak moments that the real one lacks, so this one's may not be real."]}, "run_times": {"this_property": ["r²SCAN single point with electric field gradients, 2 runs (14 atoms, spin-polarised): 2.0 min (216 k-points) and 3.8 min (420 k-points) on 16 vCPUs (Intel Xeon).", "r²SCAN single point (14 atoms, 216 k-points, spin-polarised): 55 s on 16 vCPUs (AMD EPYC).", "Together these used 1.8 vCPU-hours."]}}